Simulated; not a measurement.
{"formula": "FePaGe2O8", "space_group": "I-4m2", "property": "Bader charges", "method": {"name": "r²SCAN+U (U = 2.5 eV on Fe), with Bader's analysis of the density", "program": "our DFT code", "known_error": "In our tests on over 100 crystals, our DFT code's and VASP's mean charges of an element differed by 0.01 e in the median, and by about 0.3 e at most, in perchlorates, where our DFT code's match a calculation with all the electrons."}, "notes": ["Sites are numbered by element in the order of the structure's list, and are given only where an element's atoms differ by 0.05 e or more.", "A Bader charge is not an oxidation state: in a salt it's usually smaller, and in an alloy it also counts how the atoms share the space.", "Our own script averages the atoms' charges, and gives any maximum of the density on a bond between two like atoms of a non-metal or metalloid to those atoms.", "The values leave out spin–orbit coupling.", "The remaining notes are on the crystal's structure and ground state.", "Few compounds of Pa have been made, so a missing competing phase is likelier than usual.", "In our tests on oxides, the gap in r²SCAN with a U missed measured ones by 0.5 eV on average, and was about as often too wide as too narrow.", "With spin–orbit coupling a gap in r²SCAN+U is usually too narrow, so it needn't be nearer the real one than the gap without.", "r²SCAN+U can choose the wrong magnetic order, or give one to a crystal that really has none."], "values": {"mean_charges_e": {"Fe": 2.04, "Pa": 3.12, "Ge": 2.46, "O": -1.26}, "charges_of_unlike_sites_e": {"Ge1": 2.5, "Ge2": 2.42}, "mean_basin_volumes_Å3": {"Fe": 8.1, "Pa": 14.3, "Ge": 8.0, "O": 13.5}}, "structure": {"cell": {"a": 6.745, "c": 6.416}, "sites": [["Fe", "2a", 0, 0, 0], ["Pa", "2c", 0, 0.5, 0.25], ["Ge", "2b", 0, 0, 0.5], ["Ge", "2d", 0, 0.5, 0.75], ["O", "8i", 0.1856, 0, 0.6865], ["O", "8i", 0.305, 0, 0.0657]], "relaxed_in": "r²SCAN+U (U = 2.5 eV on Fe)", "starting_structure": "a calculated one from the Alexandria database"}, "ground_state": {"method": "r²SCAN+U", "program": "our DFT code", "energy_above_hull_meV_per_atom": 127, "magnetic_order": "antiferromagnetic"}, "run_times": {"this_property": ["Our DFT code, r²SCAN+U single point with Bader charges (24 atoms, 128 k-points, spin-polarised): 30 s on 16 vCPUs (AMD EPYC)."]}}